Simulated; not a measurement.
{"formula": "NpMo6Se8", "space_group": "R-3", "property": "magnetic ground state among collinear orders", "method": {"name": "r²SCAN", "program": "dft", "known_error": "On compounds of Ce, Yb and the actinides in our tests, it told rightly whether a magnet has a net moment or is an antiferromagnet in 29 of 41, and gave moments to 30 of 43 that have no magnetic order."}, "notes": ["The moments are spins alone, and a site's is that within a sphere whose radius is about 0.4 of its atom's shortest bond.", "The values with spin–orbit coupling rest on a further run, with no atom moved and the spins started along c. All the others leave it out. A small change in an actinide's spin doesn't show that the coupling matters little.", "A partly filled 5f shell has several states in r²SCAN, and a calculation can end in one that is up to 0.1 eV per atom above the lowest, with another gap and another ranking of the magnetic orders. In our tests, r²SCAN's volumes for metals with moments on uranium, plutonium or americium ran from 6% too small to 15% too large.", "The moments on neptunium are the spins alone, without the orbital moment, which opposes the spin and is usually as large or larger. The real moments on neptunium, and their order, may be quite different, and in many such metals they vanish.", "r²SCAN can give a metal moments that are too large, or that the real one lacks, and can choose the wrong order."], "caution": "Some of these results are doubtful; see the notes after them.", "values": {"magnetic_order": "antiferromagnetic", "kind_of_order_is_decided_in_this_method": false, "net_moment_μB_per_formula_unit": 0.0, "site_moments_μB": {"Np": [3.74, -3.74]}, "with_spin_orbit": {"sizes_of_spin_moments_μB": {"Np": 3.59}}, "without_it_on_the_same_k_points": {"sizes_of_spin_moments_μB": {"Np": 3.74}}, "list_of_orders": [{"order": "the ground state's order (spins opposed in 1/3 of the Np–Np pairs at 6.80 Å)", "energy_meV_per_magnetic_atom": -31}, {"order": "parallel spins", "energy_meV_per_magnetic_atom": 0}, {"order": "spins opposed in all of the Np–Np pairs at 6.80 Å", "energy_meV_per_magnetic_atom": 10.7}]}, "structure": {"cell": {"a": 9.524, "c": 11.966}, "sites": [["Np", "3a", 0, 0, 0], ["Mo", "18f", 0.016, 0.1686, 0.4075], ["Se", "6c", 0, 0, 0.2406], ["Se", "18f", 0.0036, 0.6283, 0.7493]], "relaxed_in": "r²SCAN", "starting_structure": "a calculated one from the Materials Project"}, "ground_state": {"method": "r²SCAN", "program": "dft", "energy_above_hull_meV_per_atom": 0}, "notes_on_the_results": {"notes": ["By their coarse meshes of k-points, the list's energies can be several meV off.", "The magnetic order is undecided, since the states that were compared may fill their orbitals differently. The values are for the one that ends lowest. Spins are opposed in 1/3 of the Np–Np pairs at 6.79 Å and in 2/3 at 9.52 Å. The spins form alternating (101) layers, 6.8 Å apart. With its spins parallel, the net moment is 4.85 μB per formula unit, which counts the spin outside the spheres too.", "This is the lowest state found from nine collinear starts. The list's distances and energies, per Np, are from rougher runs with fewer k-points, on one structure close to the final one. With the two compared states relaxed and with the full k-points, this state lies 38 meV per Np below parallel spins.", "Parallel spins weren't found with it split alike, so the difference between the two isn't a coupling of spins alone.", "The ground state's Fermi level lies about 0.2 eV below a gap of about 0.9 eV, with 2 holes between them for every 30 atoms. DFT can miss strong correlation in the 5f bands of neptunium, so the real states at the Fermi level may be quite different."]}}